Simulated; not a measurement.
{"formula": "NaHfVSe4", "space_group": "Cm", "property": "magnetic ground state among collinear orders", "method": {"name": "r²SCAN+rVV10", "program": "dft", "known_error": "On insulators without a U in our tests, it told rightly whether a magnet has a net moment or is an antiferromagnet in 124 of 135, missed measured ordered moments by 0.4 μB on average, and gave an order to 9 of 22 that really have none. Its competing phases and elements may have used any of our builds. Put on one zero, their energies agreed within 0.13 meV per atom in nine of ten, but about one magnetic run in fifty ended in another state."}, "notes": ["The moments are spins alone, and a site's is that within a sphere whose radius is about 0.4 of its atom's shortest bond.", "A label such as Se1 counts that element's sites, in the structure's order.", "The values with spin–orbit coupling rest on a further run, with no atom moved and the spins started along c. All the others leave it out.", "The ground state's two gaps alone don't show whether spin–orbit coupling has inverted the bands."], "caution": "Some of these results are doubtful; see the notes after them.", "values": {"magnetic_order": "antiferromagnetic", "kind_of_order_is_decided_in_this_method": true, "net_moment_μB_per_formula_unit": 0.0, "site_moments_μB": {"V": [1.81, -1.81], "Se1": [0.05, -0.05], "Se2": [0.05, -0.05]}, "with_spin_orbit": {"sizes_of_spin_moments_μB": {"V": 1.81}}, "without_it_on_the_same_k_points": {"sizes_of_spin_moments_μB": {"V": 1.8}}, "list_of_orders": [{"order": "the ground state's order (spins opposed in none of the V–V pairs at 3.72 Å, all at 6.39 Å, none at 7.43 Å and all at 7.48 Å)", "energy_meV_per_magnetic_atom": -5.3}, {"order": "spins opposed in none of the V–V pairs at 3.72 Å, all at 6.39 Å, none at 7.43 Å and half at 7.48 Å", "energy_meV_per_magnetic_atom": -5.2}, {"order": "spins opposed in none of the V–V pairs at 3.72 Å, all at 6.39 Å, none at 7.43 Å and none at 7.48 Å", "energy_meV_per_magnetic_atom": -5.2}, {"order": "spins opposed in none of the V–V pairs at 3.72 Å, none at 6.39 Å, none at 7.43 Å and all at 7.48 Å", "energy_meV_per_magnetic_atom": -0.1}, {"order": "parallel spins", "energy_meV_per_magnetic_atom": 0}, {"order": "spins opposed in all of the V–V pairs at 3.72 Å, none at 6.39 Å, none at 7.43 Å and half at 7.48 Å", "energy_meV_per_magnetic_atom": 14.4}]}, "structure": {"cell": {"a": 14.484, "b": 3.716, "c": 6.393, "beta": 97.04}, "sites": [["Na", "2a", 0, 0, 0], ["Hf", "2a", 0.2511, 0, 0.4094], ["V", "2a", 0.749, 0, 0.8924], ["Se", "2a", 0.1438, 0, 0.712], ["Se", "2a", 0.3518, 0, 0.0846], ["Se", "2a", 0.6444, 0, 0.1997], ["Se", "2a", 0.8599, 0, 0.599]], "relaxed_in": "r²SCAN+rVV10", "starting_structure": "a calculated one, made by putting other elements into a structure from the Materials Project or the Crystallography Open Database and relaxing it with the learned potential PET-OMat"}, "ground_state": {"method": "r²SCAN+rVV10", "program": "dft", "energy_above_hull_meV_per_atom": 35}, "notes_on_the_results": {"notes": ["By their coarse meshes of k-points, the list's energies can be several meV off.", "Spins are parallel out to 3.72 Å, and opposed in all of the V–V pairs at 6.39 Å and in all at 7.39 Å.", "This is the lowest state found from nine collinear starts. The list's distances and energies, per V, are from rougher runs with fewer k-points, on the structure relaxed from parallel spins. With the full k-points, and relaxed only where that promised a gain, this state lies 4.1 meV per V below parallel spins. Relaxing this order promised next to no gain, so its structure is the one to which the parallel start relaxed. The list leaves out further states, from +11.9 up.", "Calculated moments can open a gap as narrow as this crystal's in one that is really a metal, as r²SCAN's do in TaSe₂, though a real gap may also be wider."]}}